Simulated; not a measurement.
{"formula": "MnInF3", "space_group": "Pm-3m", "property": "magnetic ordering temperature, exchange couplings and magnons", "method": {"name": "r²SCAN+U (U = 1.7 eV on Mn) fit to collinear orders' energies, with a classical Monte Carlo", "program": "The DFT code and UppASD 6.0.2", "known_error": "On oxides and fluorides with a U it was mostly too low, and came within a quarter of the measured ordering temperature for 7 of 9 in our first test but only 1 of 11 in a second, where it gave 0.1 to 2 times the measured one, and it was far too high for a ferromagnetic iodide."}, "notes": ["The couplings are from the energies of collinear orders, with the relaxed crystal held. 14 runs were made, in cells of up to 20 atoms. The k-meshes have 32 to 64 points.", "The magnons are from linear spin-wave theory without anisotropy.", "The Curie–Weiss temperature is much rougher than an ordering temperature, and can have the wrong sign where couplings compete.", "A coupling's neighbours are the number of such pairs that an atom of its first site has, on average.", "With the same couplings, quantum spins S would have mean-field and Curie–Weiss temperatures (S + 1)/S times as large as these classical ones.", "With a U the couplings and magnons may still be too strong. Classical spins order too low, which can hide that in the temperature.", "The remaining notes are on the crystal's structure and ground state.", "In our tests on five chlorides and bromides, the gap in r²SCAN with a U was up to 1.5 eV too narrow. We have tested no fluoride, whose gap may be several eV too narrow.", "r²SCAN+U can choose the wrong magnetic order, or give one to a crystal that really has none."], "caution": "The crystal's structure or ground state is in some doubt; see the notes after the results.", "structure": {"cell": {"a": 4.24}, "sites": [["Mn", "1a", 0, 0, 0], ["In", "1b", 0.5, 0.5, 0.5], ["F", "3d", 0.5, 0, 0]], "relaxed_in": "r²SCAN+U (U = 1.7 eV on Mn)", "starting_structure": "a calculated one from the Materials Project"}, "values": {"neel_temperature_K": 66, "mean_field_temperature_K": 94, "curie_weiss_temperature_K": -106, "model_keeps_the_order": true, "magnon_bandwidth_meV": 9.6, "fastest_magnon_speed_km_per_s": 3.6, "mean_spins_with_what_they_induce_μB": {"Mn": 5.0}, "chief_couplings": [{"pair": "Mn–Mn", "distance_Å": 4.24, "neighbours": 6, "spins": "opposed", "J_meV": -4.28}, {"pair": "Mn–Mn", "distance_Å": 6.0, "neighbours": 12, "spins": "parallel", "J_meV": -0.13}, {"pair": "Mn–Mn", "distance_Å": 7.34, "neighbours": 8, "spins": "opposed", "J_meV": -0.02}, {"pair": "Mn–Mn", "distance_Å": 8.48, "neighbours": 6, "spins": "parallel", "J_meV": -0.02}]}, "ground_state": {"method": "r²SCAN+U", "program": "dft", "energy_above_hull_meV_per_atom": 60, "magnetic_order": "antiferromagnetic"}, "notes_on_the_results": {"notes": ["They are fitted to E = −Σ J e·e over pairs of unit vectors, so a positive J favours parallel spins. There are 4 couplings, out to 8.5 Å, which take in those of longer bonds. The fit misses the energies by 0.02 meV per spin, where those energies span 26 meV per spin.", "All of one atom's couplings add up to: Mn +24.2 meV. In such a sum each counts as positive where it favours this order. In the model, parallel spins lie 26 meV per spin above this order, with the structure held.", "In the model this order is stable against every small turn, so no spiral, canting or other order lies lower.", "The remaining notes are on the crystal's structure and ground state.", "Another structure of this formula, one from the Materials Project in space group R3m, lies 7 meV per atom below the crystal."]}, "run_times": {"this_property": ["r²SCAN+U single point, 14 runs (spin-polarised): from 5 s (10 atoms, 4×4×4 k-mesh) to 17 s (20 atoms, 36 k-points) on 4 vCPUs (AMD EPYC), summing to 2.5 min.", "UppASD, classical Heisenberg Monte Carlo temperature scan with the model's ground state and spin waves (2 spins and 32 couplings per cell, supercells of some thousands of spins): 23 s on 16 vCPUs (AMD EPYC).", "Together these used 16 vCPU-minutes."]}}